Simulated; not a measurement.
{"formula": "Pd6Au3In", "space_group": "P2_1/m", "property": "Bader charges", "method": {"name": "r²SCAN, with Bader's analysis of the density", "program": "our DFT code", "known_error": "In our tests on over 100 crystals, our DFT code's and VASP's mean charges of an element differed by 0.01 e in the median, and by about 0.3 e at most, in perchlorates, where our DFT code's match a calculation with all the electrons."}, "notes": ["Sites are numbered by element in the order of the structure's list, and are given only where an element's atoms differ by 0.05 e or more.", "A Bader charge is not an oxidation state: in a salt it's usually smaller, and in an alloy it also counts how the atoms share the space.", "Our own script averages the atoms' charges, and gives any maximum of the density on a bond between two like atoms of a non-metal or metalloid to those atoms.", "Electrons between the atoms, as in an electride, count as an atom's unless the density has a maximum there.", "The values leave out spin–orbit coupling."], "structure": {"cell": {"a": 8.665, "b": 4.112, "c": 9.077, "beta": 93.6}, "sites": [["Pd", "2e", 0.0476, 0.25, 0.3999], ["Pd", "2e", 0.261, 0.25, 0.0018], ["Pd", "2e", 0.3443, 0.25, 0.305], ["Pd", "2e", 0.4514, 0.25, 0.5977], ["Pd", "2e", 0.6394, 0.25, 0.1916], ["Pd", "2e", 0.8551, 0.25, 0.7988], ["Au", "2e", 0.1553, 0.25, 0.7007], ["Au", "2e", 0.7495, 0.25, 0.5006], ["Au", "2e", 0.9472, 0.25, 0.0988], ["In", "2e", 0.5611, 0.25, 0.8815]], "relaxed_in": "r²SCAN", "starting_structure": "a calculated one from the Alexandria database"}, "values": {"mean_charges_e": {"Pd": -0.08, "Au": -0.11, "In": 0.83}, "charges_of_unlike_sites_e": {"Pd1": 0.06, "Pd2": -0.18, "Pd3": -0.1, "Pd4": -0.05, "Pd5": -0.18, "Pd6": -0.03}, "mean_basin_volumes_Å3": {"Pd": 15.7, "Au": 17.6, "In": 14.5}}, "ground_state": {"method": "r²SCAN", "program": "our DFT code", "energy_above_hull_meV_per_atom": 24, "magnetic_order": "none"}, "run_times": {"this_property": ["Our DFT code, r²SCAN single point with Bader charges (20 atoms, 300 k-points): 90 s on 16 vCPUs (Intel Xeon)."]}}